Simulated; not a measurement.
{"formula": "LaRhPdP2", "space_group": "P4/nmm", "property": "relaxed structure and formation energy", "method": {"name": "r²SCAN", "program": "dft", "known_error": "On compounds other than oxides and halides in our tests, it missed measured formation enthalpies by 0.06 eV per atom and volumes by 1.6% on average. Its competing phases and elements may have used any of our builds. Put on one zero, their energies agreed within 0.13 meV per atom in nine of ten, but about one magnetic run in fifty ended in another state."}, "notes": ["A learned potential took the relaxation's first steps, and DFT finished it. No distortion of lower symmetry was looked for, except any that an order of spins or orbitals brings, so the crystal may be unstable against one.", "The hull is built from a list of measured and predicted phases of these elements, in the same method. Most of those were relaxed by a learned potential and then loosely by DFT, which in a few left the potential's cell as it was.", "In our tests the cohesive energies of 22 transition metals missed by 0.4 eV per atom on average, and a compound carries its elements' errors in proportion.", "The states at the Fermi level are averaged over about 0.1 eV.", "A label such as P1 counts that element's sites, in the structure's order.", "Our list of phases has no other structure of this formula, so none was compared."], "structure": {"origin_choice": 2, "cell": {"a": 4.27, "c": 9.58}, "sites": [["La", "2c", 0.25, 0.25, 0.2555], ["Rh", "2c", 0.25, 0.25, 0.6054], ["Pd", "2a", 0.75, 0.25, 0], ["P", "2b", 0.75, 0.25, 0.5], ["P", "2c", 0.25, 0.25, 0.8563]], "relaxed_in": "r²SCAN", "before_relaxation": {"source": "a guess, made by putting other elements into another crystal's structure, and relaxing or resizing it with learned potentials", "space_group": "P4/nmm", "origin_choice": 2, "cell": {"a": 4.277, "c": 9.572}, "sites": [["La", "2c", 0.25, 0.25, 0.2542], ["Rh", "2c", 0.25, 0.25, 0.6063], ["Pd", "2a", 0.75, 0.25, 0], ["P", "2b", 0.75, 0.25, 0.5], ["P", "2c", 0.25, 0.25, 0.8559]]}}, "values": {"formation_energy_eV_per_atom": -1.207, "energy_above_hull_meV_per_atom": 0, "cohesive_energy_eV_per_atom": 5.26, "band_gap_eV": 0.0, "states_at_fermi_level_per_eV_per_atom": 0.36, "unenhanced_sommerfeld_coefficient_mJ_per_K2_per_mol_of_atoms": 0.86, "density_g_per_cm3": 7.8, "volume_Å3_per_atom": 17.47, "magnetic_order": "none", "dimensions_of_bonding": 3, "is_polar": false, "nearest_neighbours_Å": {"Rh–P": 2.36, "Pd–P": 2.54, "La–P": 3.17}, "neighbours": {"La": "8 P (4 at 3.17 and 4 at 3.20 Å), 4 Pd at 3.25 Å and 5 Rh (4 at 3.30 and 1 at 3.35 Å) [1 more P at 3.82 Å]", "Rh": "5 P (4 at 2.36 and 1 at 2.40 Å) and 5 La (4 at 3.30 and 1 at 3.35 Å) [distorted RhP₅ square pyramid]", "Pd": "4 P at 2.54 Å, 4 Pd at 3.02 Å and 4 La at 3.25 Å [PdP₄ tetrahedron, angles 107 to 114°]", "P1": "4 Rh at 2.36 Å and 4 La at 3.17 Å", "P2": "1 Rh at 2.40 Å, 4 Pd at 2.54 Å and 4 La at 3.20 Å"}, "shortest_distances_of_other_pairs_Å": {"Rh–Rh": 3.63}, "lowest_mixture_of_other_formulas": [{"formula": "La2Pd4P3", "space_group": "I-4m2", "share_of_atoms": 0.45, "formation_energy_eV_per_atom": -1.188, "structure_is_by_analogy": true}, {"formula": "Rh2P", "space_group": "Fm-3m", "share_of_atoms": 0.25, "formation_energy_eV_per_atom": -0.844, "structure_is_from": "the Materials Project"}, {"formula": "LaP", "space_group": "Fm-3m", "share_of_atoms": 0.2, "formation_energy_eV_per_atom": -1.823, "structure_is_from": "the Materials Project"}, {"formula": "RhP2", "space_group": "P2_1/c", "share_of_atoms": 0.1, "formation_energy_eV_per_atom": -0.741, "structure_is_from": "the Materials Project"}], "energy_above_that_mixture_meV_per_atom": -22}, "notes_on_the_results": {"notes": ["Through its 8 P, La shares faces with 4 La and 5 Rh, edges with 4 La and 4 Pd, and corners with 4 La, 4 Rh and 8 Pd. Through its 5 P, Rh shares faces with 5 La, edges with 4 Rh, and corners with 4 La, 4 Rh (Rh–P–Rh 129°) and 4 Pd. Through its 4 P, Pd shares edges with 4 La and 4 Pd, and corners with 8 La, 4 Rh and 4 Pd (Pd–P–Pd 114°).", "The formation energy is relative to double hcp La, fcc Rh, fcc Pd (ferromagnetic in r²SCAN, unlike the real metal; the moments lower that metal by about 10 meV per Pd atom) and black P (measured enthalpies usually start from red P or else from white P, which lies higher).", "The relaxed crystal is itself among the listed phases, one built by analogy with a form of LaRhPdAs₂.", "No lower state came from starting with parallel or opposed spins."]}, "run_times": {"relaxation_and_ground_state": ["The learned potential PET-MAD, first guess at the structure, which DFT may not use (10 atoms): 10 s on 4 vCPUs (AMD EPYC).", "r²SCAN single point, 10 runs: from 8 s (10 atoms, 192 k-points, light settings) to 34 s (20 atoms, 98 k-points, spin-polarised, light settings) on 4 vCPUs (AMD EPYC), summing to 2.6 min.", "r²SCAN single point, 2 runs (20 atoms, spin-polarised, light settings): 15 s (100 k-points) and 17 s (96 k-points) on 16 vCPUs (AMD EPYC).", "r²SCAN relaxation (10 atoms, 216 k-points, 5 steps): 19 s on 4 vCPUs (AMD EPYC).", "r²SCAN single point with band energies (10 atoms, 256 k-points, bands at 144 k-points): 8 s on 16 vCPUs (AMD EPYC).", "Together these used 23 vCPU-minutes."]}}